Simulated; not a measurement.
{"series": "recombinative desorption, as the site changes (reaction: Cl* + H* → HCl(g); crystal: Ge; face: (001)-2×1; cover of the other sites: none; top layers: with its top layer of Si)", "what_changes": "the site", "about": "These values are gathered from the members' own records, and the series may have further members that aren't given here. A pair of members is compared in the methods that have both. The methods disagree on it if two put it in opposite orders, each by more than any stated margin, and it's otherwise too close to tell if one is within that margin. Signs are counted likewise. A percentage is null where the mean size is within the margin. Agreement between methods doesn't show that they're right.", "quantities": [{"quantity": "the largest rise on the whole way from the reactants to the products, any desorption included, in eV", "methods_and_checks": ["Plane-wave PAW DFT on slabs in the DFT code, with no zero-point terms. A learned potential proposed the structures, r²SCAN+rVV10 converged them, and any other method is a single point on those. This sort of step missed our check against measurements. Against 6 measured barriers to the desorption of H₂ from Si, Ge and diamond, and of HCl and HBr from Ge, with zero-point terms added and the lowest of our mechanisms for each, r²SCAN+rVV10 was off by 0.33 eV on average (15% of their mean size), and too high in 4. On the same structures the error was 0.34 eV (15%) in HSE06-D3(BJ), 0.43 eV (19%) in rev-vdW-DF2, 0.49 eV (21%) in RPBE. Of 8 differences over 0.3 eV between those cases, r²SCAN+rVV10 had the right sign in 8, and was off by 0.63 eV (39%) on average. Most of the references rest on desorption peaks with an assumed prefactor, and are uncertain by about 15%. The largest misses, on diamond, are each for one mechanism. RPBE has no dispersion term, so can put a state that dispersion binds, as it does a large adsorbed molecule, far too high. The methods' agreement is therefore also counted without it."], "members": [{"member": "at neighbouring atoms of two dimers in one row (Si–Cl and Si–H)", "note": "Its own record lists a doubt.", "r²SCAN+rVV10": 2.83, "HSE06-D3(BJ)": 2.67, "rev-vdW-DF2": 2.27, "RPBE": 1.99}, {"member": "at the two atoms of one dimer (Si–Cl and Si–H)", "note": "No saddle was found.", "r²SCAN+rVV10": 2.95, "HSE06-D3(BJ)": 2.85, "rev-vdW-DF2": 2.62, "RPBE": 2.32}], "agreement": {"margin": 0.03, "all methods but RPBE": {"on_each_member's_sign": {"agree": 2, "disagree": 0}, "on_each_pair's_order": {"agree": 1, "disagree": 0}}, "all methods": {"on_each_member's_sign": {"agree": 2, "disagree": 0}, "on_each_pair's_order": {"agree": 1, "disagree": 0}}, "HSE06-D3(BJ) against r²SCAN+rVV10": {"on_each_member's_sign": {"agree": 2, "disagree": 0}, "on_each_pair's_order": {"agree": 1, "disagree": 0}, "mean_difference": -0.13, "mean_absolute_difference_as_percent_of_the_mean_size": 4.5, "mean_absolute_difference_in_changes_between_members_as_percent_of_their_mean_size": 50.0}, "rev-vdW-DF2 against r²SCAN+rVV10": {"on_each_member's_sign": {"agree": 2, "disagree": 0}, "on_each_pair's_order": {"agree": 1, "disagree": 0}, "mean_difference": -0.445, "mean_absolute_difference_as_percent_of_the_mean_size": 15.4, "mean_absolute_difference_in_changes_between_members_as_percent_of_their_mean_size": 191.7}, "RPBE against r²SCAN+rVV10": {"on_each_member's_sign": {"agree": 2, "disagree": 0}, "on_each_pair's_order": {"agree": 1, "disagree": 0}, "mean_difference": -0.735, "mean_absolute_difference_as_percent_of_the_mean_size": 25.4, "mean_absolute_difference_in_changes_between_members_as_percent_of_their_mean_size": 175.0}}}, {"quantity": "the reaction energy, in eV", "methods_and_checks": ["Plane-wave PAW DFT on slabs in the DFT code, with no zero-point terms. A learned potential proposed the structures, r²SCAN+rVV10 converged them, and any other method is a single point on those. This sort of step missed our check against measurements. Against 6 measured barriers to the desorption of H₂ from Si, Ge and diamond, and of HCl and HBr from Ge, with zero-point terms added and the lowest of our mechanisms for each, r²SCAN+rVV10 was off by 0.33 eV on average (15% of their mean size), and too high in 4. On the same structures the error was 0.34 eV (15%) in HSE06-D3(BJ), 0.43 eV (19%) in rev-vdW-DF2, 0.49 eV (21%) in RPBE. Of 8 differences over 0.3 eV between those cases, r²SCAN+rVV10 had the right sign in 8, and was off by 0.63 eV (39%) on average. Most of the references rest on desorption peaks with an assumed prefactor, and are uncertain by about 15%. The largest misses, on diamond, are each for one mechanism. RPBE has no dispersion term, so can put a state that dispersion binds, as it does a large adsorbed molecule, far too high. The methods' agreement is therefore also counted without it."], "members": [{"member": "at neighbouring atoms of two dimers in one row (Si–Cl and Si–H)", "note": "Its own record lists a doubt.", "r²SCAN+rVV10": 2.83, "HSE06-D3(BJ)": 2.67, "rev-vdW-DF2": 2.27, "RPBE": 1.99}, {"member": "at the two atoms of one dimer (Si–Cl and Si–H)", "r²SCAN+rVV10": 2.95, "HSE06-D3(BJ)": 2.85, "rev-vdW-DF2": 2.62, "RPBE": 2.32}], "agreement": {"margin": 0.03, "all methods but RPBE": {"on_each_member's_sign": {"agree": 2, "disagree": 0}, "on_each_pair's_order": {"agree": 1, "disagree": 0}}, "all methods": {"on_each_member's_sign": {"agree": 2, "disagree": 0}, "on_each_pair's_order": {"agree": 1, "disagree": 0}}, "HSE06-D3(BJ) against r²SCAN+rVV10": {"on_each_member's_sign": {"agree": 2, "disagree": 0}, "on_each_pair's_order": {"agree": 1, "disagree": 0}, "mean_difference": -0.13, "mean_absolute_difference_as_percent_of_the_mean_size": 4.5, "mean_absolute_difference_in_changes_between_members_as_percent_of_their_mean_size": 50.0}, "rev-vdW-DF2 against r²SCAN+rVV10": {"on_each_member's_sign": {"agree": 2, "disagree": 0}, "on_each_pair's_order": {"agree": 1, "disagree": 0}, "mean_difference": -0.445, "mean_absolute_difference_as_percent_of_the_mean_size": 15.4, "mean_absolute_difference_in_changes_between_members_as_percent_of_their_mean_size": 191.7}, "RPBE against r²SCAN+rVV10": {"on_each_member's_sign": {"agree": 2, "disagree": 0}, "on_each_pair's_order": {"agree": 1, "disagree": 0}, "mean_difference": -0.735, "mean_absolute_difference_as_percent_of_the_mean_size": 25.4, "mean_absolute_difference_in_changes_between_members_as_percent_of_their_mean_size": 175.0}}}]}